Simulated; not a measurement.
{"formula": "FeNiIr4Ga2", "space_group": "P4/mmm", "property": "magnetic ground state among collinear orders", "method": {"name": "r²SCAN", "program": "dft", "known_error": "On metals of V to Ni other than oxides and halides in our tests, it told rightly whether a magnet has a net moment or is an antiferromagnet in 82 of 96, made strong magnets' net moments 14% too large on average, and gave moments to 13 of 22 that have no magnetic order. Its competing phases and elements may have used any of our builds. Put on one zero, their energies agreed within 0.13 meV per atom in nine of ten, but about one magnetic run in fifty ended in another state."}, "notes": ["The moments are spins alone, and a site's is that within a sphere whose radius is about 0.4 of its atom's shortest bond.", "The values with spin–orbit coupling rest on a further run, with no atom moved and the spins started along c. All the others leave it out.", "Moments that are too large can reverse the polarisation's sign, as they do in iron.", "r²SCAN puts the magnetic metals Cr, Fe and Co too low in energy beside many of their compounds, so one that has been made can seem unstable, most of all where that element is among its competing phases.", "In our tests r²SCAN made most magnetic metals' net moments too large, a few by over half. A weak moment can be several times too large, and even a large one may not be real."], "caution": "Some of these results are doubtful; see the notes after them.", "structure": {"cell": {"a": 4.241, "c": 5.978}, "sites": [["Fe", "1a", 0, 0, 0], ["Ni", "1d", 0.5, 0.5, 0.5], ["Ir", "4i", 0, 0.5, 0.251], ["Ga", "1b", 0, 0, 0.5], ["Ga", "1c", 0.5, 0.5, 0]], "relaxed_in": "r²SCAN", "starting_structure": "a calculated one from the Open Quantum Materials Database"}, "values": {"magnetic_order": "ferromagnetic", "kind_of_order_is_decided_in_this_method": true, "net_moment_μB_per_formula_unit": 6.45, "magnetisation_T": 0.7, "site_moments_μB": {"Fe": 3.42, "Ni": 1.08, "Ir": 0.51}, "spin_polarisation_at_fermi_level_percent": -64, "with_spin_orbit": {"sizes_of_spin_moments_μB": {"Fe": 3.41, "Ni": 1.08, "Ir": 0.5}, "net_spin_moment_μB_per_formula_unit": 6.46}, "without_it_on_the_same_k_points": {"sizes_of_spin_moments_μB": {"Fe": 3.44, "Ni": 1.12, "Ir": 0.52}, "net_spin_moment_μB_per_formula_unit": 6.59}, "list_of_orders": [{"order": "parallel spins", "energy_meV_per_magnetic_atom": 0}, {"order": "spins opposed in none of the Fe–Fe pairs at 4.24 Å and half at 5.98 Å", "energy_meV_per_magnetic_atom": 31}, {"order": "spins opposed in none of the Fe–Fe pairs at 4.24 Å and all at 5.98 Å", "energy_meV_per_magnetic_atom": 56}, {"order": "spins opposed in all of the Fe–Fe pairs at 4.24 Å and none at 5.98 Å", "energy_meV_per_magnetic_atom": 70}]}, "ground_state": {"method": "r²SCAN", "program": "dft", "energy_above_hull_meV_per_atom": 8}, "notes_on_the_results": {"notes": ["By their coarse meshes of k-points, the list's energies can be several meV off.", "The polarisation is averaged over about 0.1 eV, and is negative since it favours the minority spin.", "This is the lowest state found from nine collinear starts. The list's distances and energies, per Fe or Ni atom, are from rougher runs with fewer k-points, on the structure relaxed from parallel spins. With the two compared states relaxed and with the full k-points, the best other state of short period (spins opposed in none of the pairs at 4.24 Å and all at 5.98 Å) lies 54 meV per Fe or Ni atom higher. An order that turns over less often, as with two layers up and two down, or unevenly, as with one spin in four, lies closer to parallel spins, at +31 meV per Fe or Ni atom in the rougher runs, but isn't counted as the best other state. The list leaves out further states, from +80 up."]}}